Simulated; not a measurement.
{"reaction": "Sr(NEtMe)2 → Sr(NEtMe) + NEtMe", "what": "Loss of NEtMe from bis(ethylmethylamido)strontium as a radical, in the gas", "ligands": {"NEtMe": "ethylmethylamido"}, "about": "Each species is calculated as one uncharged molecule in vacuum, in its lowest form found, whatever its form in a real solid, liquid or vapour. Molecules are chosen to fill series, and some have never been made.", "series": ["Loss of NEtMe from M(NEtMe)2 as a radical, in the gas", "Loss of X from SrX2 as a radical, in the gas"], "method": {"program": "The DFT code, in Gaussian basis sets, with all electrons and scalar relativity (X2C).", "structures": "Shapes, conformers and spins were searched with the learned potential OrbMol-v2. The lowest few of each spin were then relaxed in PBE0-D3(BJ), which also gave the harmonic vibrations. That used x2c-TZVPPall on C and H, and the energies' basis on other atoms.", "energies": "Single points on those structures, each with a search for lower electronic states, in x2c-TZVPPall (quadruple zeta from K on) with added diffuse functions, and with no counterpoise correction. Open shells are unrestricted, and so is a singlet where that lowers it. Each species has the spin that is lowest in ωB97M-V, which is the main method. ωB97M(2) is a double hybrid.", "CCSD(T)": "On restricted Hartree–Fock orbitals, in x2c-TZVPPall, plus MP2's change on going to x2c-QZVPPall with added diffuse functions. Hf to Hg instead have cc-pwCVTZ-PP and cc-pwCVQZ-PP, with core potentials. The valence is correlated, with any shells just under it, and the rest is frozen. It isn't extrapolated to a complete basis.", "thermal_terms": "An ideal gas at 1 bar, of rigid rotors with PBE0-D3(BJ)'s unscaled harmonic vibrations. The entropy of modes under about 100 cm⁻¹ is damped by Grimme's formula. Only one conformer counts, so entropies and free energies of floppy molecules are rough. All the methods share these terms, and the spin–orbit shift.", "charges_and_bond_orders": "Intrinsic charges and spin populations come from the DFT code's own form of intrinsic atomic orbitals, and bond orders are Wiberg–Mayer indices in similar orbitals.", "spin_orbit_coupling": "Its shift is that of self-consistent two-component PBE0, in a triple-zeta basis with spin–orbit core potentials on heavy atoms. A light degenerate radical has its first-order lowering instead, and a free F, Cl or Br atom has its hydride's shift plus that lowering (an atom's from the DFT code's built-in PBE atom)."}, "check_against_measurements": "This reaction counts as unchecked, as the check had too few cases like it. On 36 measured main-group bond enthalpies (nearly all to H, halogens or alkyls, and none of them to Ga or In), ωB97M-V is off by a mean of 10 kJ/mol (3.1%), and passes the marks that were set beforehand.", "check_of_the_search": "Of 139 random reactions that were searched again, with 2.5 times the effort and other random starts, 0 of 263 species and 2 of 32 saddles came out over 4 kJ/mol lower. The largest fall in a barrier was 41 kJ/mol (13%). The reaction enthalpies moved by a mean of 0.1 kJ/mol (0.04%). That leaves out 1 whose repeat hadn't ended.", "products_less_reactants": {"enthalpy_at_298_K_kJ_per_mol": {"ωB97M-V": 262.4, "PBE0-D3(BJ)": 243.7, "r²SCAN-D4": 238.3, "ωB97M(2)": 251.8, "CCSD(T)": 264.2}, "agreement": "The 5 values agree on its sign. They span 26 kJ/mol, or 10% of ωB97M-V's.", "its_parts_kJ_per_mol": {"ωB97M-V electronic energy": 267.5, "spin–orbit shift": 0.0, "PBE0-D3(BJ) zero-point energy": -5.1, "heating to 298 K": 0.0}, "PBE0-D3(BJ)_entropy_at_298_K_J_per_mol_K": 192, "ωB97M-V_Gibbs_energy_at_1_bar_kJ_per_mol": {"298 K": 205, "500 K": 165, "700 K": 125}, "D3(BJ)_dispersion's_part_of_PBE0's_value_kJ_per_mol": 11.4}, "the_broken_bond_in_PBE0-D3(BJ)": {"ligand": "NEtMe", "distances_Å": {"Sr–N": 2.303}, "bond_order": 0.35, "relaxed_force_constant_N_per_m": 149, "ligand's_intrinsic_charge_e": -0.92, "ligand's_Bader_charge_e": -0.78, "electronic_energy_to_part_the_unrelaxed_fragments_kJ_per_mol": 254, "their_relaxation_afterwards_kJ_per_mol": {"the rest": -3, "the ligand": -4}}, "ceilings_on_the_rate": {"method": "A rough ceiling, as no path was searched: the equilibrium constant, times the rate at which the two products would rejoin if every collision of hard spheres 5 Å across did so, and at most kT/h. A barrier to rejoining, a change of spin or the need to line up makes the real rate lower, perhaps by powers of ten. It's the forward rate alone, in the high-pressure limit, so a small molecule at a reactor's pressure can be far slower, and a surface far faster. The rates aren't checked against measurements, and an error of 10 kJ/mol changes one 8-fold at 300 °C. The methods share their entropies, whose error can be tenfold too, and isn't in the spread.", "200 °C": {"log10_of_the_rate_per_s": {"ωB97M-V": -9.0, "PBE0-D3(BJ)": -6.9, "r²SCAN-D4": -6.3, "ωB97M(2)": -7.8, "CCSD(T)": -9.2}, "spread_across_methods_in_powers_of_ten": 2.9, "in_ωB97M-V": {"set_by": "the products' parting", "ΔH_kJ_per_mol": 260, "log10_of_the_prefactor_of_exp(−ΔH/RT)_per_s": 19.8}}, "300 °C": {"log10_of_the_rate_per_s": {"ωB97M-V": -3.9, "PBE0-D3(BJ)": -2.2, "r²SCAN-D4": -1.7, "ωB97M(2)": -3.0, "CCSD(T)": -4.1}, "spread_across_methods_in_powers_of_ten": 2.4, "in_ωB97M-V": {"set_by": "the products' parting", "ΔH_kJ_per_mol": 259, "log10_of_the_prefactor_of_exp(−ΔH/RT)_per_s": 19.7}}, "400 °C": {"log10_of_the_rate_per_s": {"ωB97M-V": -0.4, "PBE0-D3(BJ)": 1.1, "r²SCAN-D4": 1.5, "ωB97M(2)": 0.4, "CCSD(T)": -0.5}, "spread_across_methods_in_powers_of_ten": 2.0, "in_ωB97M-V": {"set_by": "the products' parting", "ΔH_kJ_per_mol": 258, "log10_of_the_prefactor_of_exp(−ΔH/RT)_per_s": 19.6}}}, "species": [{"species": "Sr(NEtMe)2", "name": "bis(ethylmethylamido)strontium", "formula": "C6H16N2Sr", "spin": "singlet", "starts_relaxed": {"by the learned potential": 44, "by DFT, until clearly higher": 3}, "in_PBE0-D3(BJ)": {"bonds_to_the_centre": [{"ligand": "NEtMe", "count": 2, "distances_Å": {"Sr–N": 2.303}, "bond_order": 0.35, "relaxed_force_constant_N_per_m": 149, "ligand's_intrinsic_charge_e": -0.92}], "angles_degrees": {"N–Sr–N": [123]}, "centre's_charge_e": {"intrinsic": 1.84, "Bader": 1.56}, "dipole_moment_D": 5.26, "highest_filled_level_eV": -4.59, "orbital_gap_eV": 3.3, "zero_point_energy_kJ_per_mol": 565.5, "entropy_at_298_K_J_per_mol_K": 486, "strongest_harmonic_infrared_bands_[cm⁻¹,km/mol]": [[1237, 195], [2878, 542], [2905, 516], [2921, 145], [3042, 235]], "atoms_Å": "Sr 0.000 0.000 0.000; C 0.902 0.820 -2.981; C -0.573 1.191 -2.992; N -1.204 0.908 -1.740; C -2.592 1.268 -1.782; H 1.450 1.391 -2.219; H 1.040 -0.254 -2.794; H 1.385 1.033 -3.936; H -1.053 0.651 -3.832; H -0.652 2.263 -3.264; H -3.083 1.053 -0.826; H -3.158 0.721 -2.559; H -2.755 2.342 -1.988; C 1.304 -1.271 2.654; C -0.134 -1.050 3.093; N -0.930 -0.476 2.052; C -2.279 -0.280 2.498; H 1.358 -1.962 1.801; H 1.913 -1.708 3.446; H 1.786 -0.323 2.377; H -0.538 -2.023 3.437; H -0.118 -0.415 4.002; H -2.353 0.398 3.369; H -2.895 0.159 1.705; H -2.776 -1.220 2.802"}}, {"species": "Sr(NEtMe)", "name": "(ethylmethylamido)strontium", "formula": "C3H8NSr", "spin": "doublet", "⟨S²⟩_in_ωB97M-V": 0.75, "starts_relaxed": {"by the learned potential": 24, "by DFT, until clearly higher": 2}, "in_PBE0-D3(BJ)": {"bonds_to_the_centre": [{"ligand": "NEtMe", "count": 1, "distances_Å": {"Sr–N": 2.247}, "bond_order": 0.36, "relaxed_force_constant_N_per_m": 170, "ligand's_intrinsic_charge_e": -0.97}], "centre's_charge_e": {"intrinsic": 0.97, "Bader": 0.79}, "centre's_intrinsic_spin_population": 0.95, "dipole_moment_D": 1.48, "highest_filled_level_eV": -3.64, "orbital_gap_eV": 1.94, "zero_point_energy_kJ_per_mol": 282.7, "entropy_at_298_K_J_per_mol_K": 363, "strongest_harmonic_infrared_bands_[cm⁻¹,km/mol]": [[1255, 91], [2905, 168], [2911, 174], [2956, 166], [3116, 65]], "atoms_Å": "Sr 0.000 0.000 0.000; C -2.921 -1.446 1.572; C -3.319 -0.177 0.842; N -2.195 0.436 0.200; C -2.577 1.636 -0.489; H -2.176 -1.234 2.345; H -3.777 -1.914 2.061; H -2.498 -2.179 0.878; H -3.795 0.512 1.564; H -4.114 -0.422 0.114; H -3.003 2.408 0.177; H -1.709 2.109 -0.982; H -3.321 1.465 -1.287"}}, {"species": "NEtMe", "name": "ethylmethylaminyl radical", "formula": "C3H8N", "smiles": "CC[N]C", "spin": "doublet", "⟨S²⟩_in_ωB97M-V": 0.754}], "run_times": ["search over shapes, conformers and spins, with the learned potential OrbMol-v2, 3 runs (12 to 25 atoms): 22 to 199 s each on 4 vCPUs (AMD EPYC, Intel Xeon).", "PBE0-D3(BJ) relaxations and vibrations, in the DFT code (25 atoms): 250 s on 8 vCPUs (AMD EPYC).", "single points in four functionals, with PBE0's charges and bond orders, in the DFT code (25 atoms): 135 s on 8 vCPUs (AMD EPYC).", "PBE0-D3(BJ) relaxations and vibrations, in the DFT code, 2 runs (12 to 13 atoms): 32 to 418 s each on 4 vCPUs (AMD EPYC).", "single points in four functionals, with PBE0's charges and bond orders, in the DFT code, 2 runs (12 to 13 atoms): 47 to 311 s each on 4 vCPUs (AMD EPYC).", "PBE0 single points without and with spin–orbit coupling, in the DFT code (25 atoms): 9 s on 8 vCPUs (AMD EPYC).", "CCSD(T) in a triple-zeta basis, and MP2 in a quadruple-zeta one, in the DFT code (25 atoms): 33 s on one H200.", "PBE0 single points without and with spin–orbit coupling, in the DFT code, 2 runs (12 to 13 atoms): 33 to 91 s each on 4 vCPUs (AMD EPYC).", "CCSD(T) in a triple-zeta basis, and MP2 in a quadruple-zeta one, in the DFT code (13 atoms): 669 s on 16 vCPUs (AMD EPYC).", "CCSD(T) in a triple-zeta basis, and MP2 in a quadruple-zeta one, in the DFT code (12 atoms): 94 s on 8 vCPUs (AMD EPYC).", "PBE0-D3(BJ) single points of the two unrelaxed fragments, in the DFT code (13 atoms): 15 s on 8 vCPUs (AMD EPYC)."]}